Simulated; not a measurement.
{"formula": "Mn2N", "space_group": "P-31m", "property": "relaxed structure and formation energy", "method": {"name": "r²SCAN", "program": "dft", "known_error": "On magnetic metals in our tests, it missed measured formation enthalpies by 0.08 eV per atom and volumes by 2% on average. Its competing phases and elements may have used any of our builds. Put on one zero, their energies agreed within 0.13 meV per atom in nine of ten, but about one magnetic run in fifty ended in another state."}, "notes": ["The hull is built from a list of measured and predicted phases of these elements, in the same method. Most of those were relaxed by a learned potential and then loosely by DFT, which in a few left the potential's cell as it was.", "In our tests the cohesive energies of 22 transition metals missed by 0.4 eV per atom on average, and a compound carries its elements' errors in proportion.", "The states at the Fermi level are averaged over about 0.1 eV.", "A label such as N1 counts that element's sites, in the structure's order.", "The formation energy is relative to antiferromagnetic δ-Mn (lower in r²SCAN than its usual form) and N₂ molecules.", "r²SCAN can give a metal moments that are too large, or that the real one lacks, and can choose the wrong order.", "r²SCAN's large moments on Mn made several metals' volumes over 5% too large in our tests."], "structure": {"cell": {"a": 4.99, "c": 4.63}, "sites": [["Mn", "6k", 0.3329, 0, 0.2473], ["N", "1a", 0, 0, 0], ["N", "2d", "1/3", "2/3", 0.5]], "relaxed_in": "r²SCAN", "before_relaxation": {"source": "a calculated one from the Alexandria database", "space_group": "P-31m", "cell": {"a": 4.578, "c": 4.549}, "sites": [["Mn", "6k", 0.3472, 0, 0.2341], ["N", "1a", 0, 0, 0], ["N", "2d", "1/3", "2/3", 0.5]]}}, "values": {"formation_energy_eV_per_atom": -0.45, "energy_above_hull_meV_per_atom": 43, "cohesive_energy_eV_per_atom": 4.2, "band_gap_eV": 0.0, "states_at_fermi_level_per_eV_per_atom": 0.34, "unenhanced_sommerfeld_coefficient_mJ_per_K2_per_mol_of_atoms": 0.81, "density_g_per_cm3": 6.18, "volume_Å3_per_atom": 11.09, "magnetic_order": "antiferromagnetic", "kind_of_order_is_decided_in_this_method": true, "net_moment_μB_per_formula_unit": 0.0, "dimensions_of_bonding": 3, "is_polar": false, "nearest_neighbours_Å": {"Mn–N": 2.02}, "neighbours": {"Mn": "3 N (1 at 2.02 and 2 at 2.03 Å) and 12 Mn (3 at 2.83, 3 at 2.87 and 6 at 2.88 Å)", "N1": "6 Mn at 2.02 Å [NMn₆ octahedron]", "N2": "6 Mn at 2.03 Å [NMn₆ octahedron]"}, "lowest_mixture_of_other_formulas": [{"formula": "Mn3N2", "space_group": "I4/mmm", "share_of_atoms": 0.667, "formation_energy_eV_per_atom": -0.585, "structure_is_from": "the Materials Project"}, {"formula": "Mn4N", "space_group": "Pm-3m", "share_of_atoms": 0.333, "formation_energy_eV_per_atom": -0.31, "structure_is_from": "the Materials Project"}], "energy_above_that_mixture_meV_per_atom": 43}, "measured": ["Measured on Mn2N (phase not stated): density 6.572 g/cm³ (X-ray density).", "Measured on Mn2N (phase not stated): density 6.51 g/cm³ (X-ray)."], "notes_on_the_results": {"notes": ["DFT reaches this structure both by itself and after a learned potential has taken the relaxation's first steps. No distortion of lower symmetry was looked for, except any that an order of spins or orbitals brings, so the crystal may be unstable against one.", "Through its 3 N, Mn shares an edge with 1 Mn, and corners with 13 Mn (Mn–N–Mn 89 to 180°).", "Another structure of this formula, one built by analogy in space group P4_2/mnm, lies 38 meV per atom below the crystal. That structure has a formation energy of −0.489 eV per atom and 11.4 Å³ per atom, and is listed with 6 atoms in its primitive cell. On its own mesh of k-points, that structure's gap is zero in r²SCAN (a full calculation may find another magnetic order, and a gap that differs by about 1 eV).", "Another structure of this formula, one from the Materials Project in space group Pbcn, lies 5 meV per atom below the crystal, which counts as a tie, and has nearly the same volume.", "In its magnetic order, a distortion strains the crystal by up to 0.6% and shifts atoms by up to 0.04 Å, which is averaged out in the structure that is given. Before that averaging, 1/3 of Mn has 3 N (1 at 1.97 and 2 at 2.06 Å) and 2/3 has 3 N (1 at 1.99, 1 at 2.04 and 1 at 2.05 Å)."]}, "run_times": {"relaxation_and_ground_state": ["The learned potential PET-OMat, first guess at the structure, which DFT may not use (9 atoms): 10 s on 4 vCPUs (AMD EPYC).", "r²SCAN single point, 16 runs: from 5 s (9 atoms, 150 k-points, spin-polarised) to 20 s (9 atoms, 8×8×8 k-mesh, spin-polarised, light settings) on 4 vCPUs (AMD EPYC), summing to 2.9 min.", "r²SCAN single point, 28 runs (spin-polarised): from 5 s (9 atoms, 392 k-points, light settings) to 26 s (18 atoms, 450 k-points) on 16 vCPUs, summing to 5.0 min.", "r²SCAN relaxation, 8 runs (spin-polarised): from 7 s (9 atoms, 6×6×6 k-mesh, 2 steps) to 38 s (18 atoms, 192 k-points, 7 steps) on 16 vCPUs (AMD EPYC), summing to 2.8 min.", "r²SCAN relaxation (9 atoms, 6×6×6 k-mesh, spin-polarised, 6 steps): 17 s on 4 vCPUs (AMD EPYC).", "r²SCAN single point with band energies (18 atoms, 450 k-points, bands at 324 k-points, spin-polarised): 37 s on 16 vCPUs (AMD EPYC).", "Together these used 2.5 vCPU-hours."]}}